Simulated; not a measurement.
{"formula": "Sr8RuIr3O16", "space_group": "I-4", "property": "Mössbauer parameters", "of": {"nucleus": "193Ir"}, "method": {"name": "r²SCAN", "program": "dft", "known_error": "These runs use the DFT code's usual PAW data, as the ground state did."}, "notes": ["The hyperfine field rests on the calculated magnetic order, leaves out its orbital and dipolar parts, which can be as large, and isn't given as a value. It has hardly been tested at this nucleus, and may be several times off.", "Spin–orbit coupling is left out, which can move the gradients at and beside Ir. In our tests it moved some heavy elements' by next to nothing, and Bi's in Bi₂Se₃ by over half.", "The gradients are those of the magnetic state, whose order, uneven filling of the orbitals or slight distortion can give a site a gradient or an asymmetry that the structure's symmetry forbids.", "The gradient at Ir depends on how its open d shell is filled, which spin–orbit coupling, left out here, can change. In our tests on four salts of Fe with nearly degenerate d orbitals, the splittings were mostly 1.6 to 3 times too large.", "Where the asymmetry is near 1, the signs and Vzz's axis say little.", "The remaining notes are on the crystal's structure and ground state.", "Without a U, r²SCAN can turn an insulating oxide or halide with moments into a metal.", "The magnetic orders were compared without spin–orbit coupling, which is strong on Ru and Ir, and can change which is lowest.", "r²SCAN can give a metal moments that are too large, or that the real one lacks, and can choose the wrong order."], "caution": "Some of these results are doubtful; see the notes after them.", "values": {"sites": {"Ir1": {"isomer_shift_mm_per_s": -1.49, "quadrupole_splitting_mm_per_s": -0.16, "Vzz_1e21_V_per_m2": -0.95, "asymmetry": 0.86, "Vzz_axis": "along c (towards a neighbouring O)", "contact_hyperfine_field_T": null}, "Ir2": {"isomer_shift_mm_per_s": -1.14, "quadrupole_splitting_mm_per_s": 3.24, "Vzz_1e21_V_per_m2": 20.4, "asymmetry": 0.41, "Vzz_axis": "along c (towards a neighbouring O)", "contact_hyperfine_field_T": null}, "Ir3": {"isomer_shift_mm_per_s": -1.14, "quadrupole_splitting_mm_per_s": 3.24, "Vzz_1e21_V_per_m2": 20.4, "asymmetry": 0.42, "Vzz_axis": "along c (towards a neighbouring O)", "contact_hyperfine_field_T": null}}, "mean_isomer_shift_mm_per_s": -1.25}, "structure": {"cell": {"a": 5.47, "c": 25.885}, "sites": [["Sr", "4e", 0, 0, 0.1755], ["Sr", "4e", 0, 0, 0.3247], ["Sr", "4f", 0, 0.5, 0.0744], ["Sr", "4f", 0, 0.5, 0.5744], ["Ru", "2a", 0, 0, 0], ["Ir", "2b", 0, 0, 0.5], ["Ir", "2c", 0, 0.5, 0.25], ["Ir", "2d", 0, 0.5, 0.75], ["O", "4e", 0, 0, 0.0794], ["O", "4e", 0, 0, 0.4195], ["O", "4f", 0, 0.5, 0.1702], ["O", "4f", 0, 0.5, 0.6703], ["O", "8g", 0.193, 0.193, 0.25], ["O", "8g", 0.2033, 0.2895, 0]], "relaxed_in": "r²SCAN", "starting_structure": "a guess, made by putting other elements into another crystal's structure, and relaxing or resizing it with learned potentials"}, "ground_state": {"method": "r²SCAN", "program": "dft", "energy_above_hull_meV_per_atom": 3, "magnetic_order": "antiferromagnetic", "kind_of_order_is_decided_in_this_method": false}, "notes_on_the_results": {"notes": ["The parameters are for atoms at rest. Velocities are for the γ ray of 73 keV. The splitting has the sign of eQVzz, for the ground level's tabulated quadrupole moment Q of +751 mb (Stone, IAEA, INDC(NDS)-0833, 2021). A site's number counts its element's sites in the structure's order.", "At Ir1, a coarser mesh of k-points changes the quadrupole splitting by 0.01 mm/s.", "At Ir1 the calculation gives a contact hyperfine field of zero.", "At Ir2 the calculation gives a contact hyperfine field of size 22.0 T.", "At Ir3 the calculation gives a contact hyperfine field of size 22.0 T.", "By Löwdin's projections in the DFT code, Ir1's d orbitals hold 7.14 electrons, and dxy + dx²−y² − (dxz + dyz)/2 − dz² is −0.05, with z along the axis of Vzz; Ir2's d orbitals hold 7.05 electrons, and dxy + dx²−y² − (dxz + dyz)/2 − dz² is +0.19, with z along the axis of Vzz; Ir3's d orbitals hold 7.05 electrons, and dxy + dx²−y² − (dxz + dyz)/2 − dz² is +0.19, with z along the axis of Vzz. These counts move charge from anions to cations, so they compare only between sites with like neighbours, and to about 0.03 electron. A positive imbalance makes Vzz more positive, but uneven p orbitals, which aren't counted, often outweigh it.", "The isomer shift is against Ir metal, from the density at the nucleus by a straight line that is fitted to the measured shifts of 7 sites. So few sites make the known error itself unsure, and five of them are complex ions, which we calculated in salts of our own choice.", "The remaining notes are on the crystal's structure and ground state.", "The magnetic order is undecided, since the lowest states are too close to rank with confidence.", "In its magnetic order, a distortion shifts atoms by up to 0.01 Å, which is averaged out in the structure that is given.", "We don't give the band gap with spin–orbit coupling, which is in doubt."]}, "run_times": {"this_property": ["r²SCAN single point with electric field gradients (56 atoms, 160 k-points, spin-polarised): 3.3 min on 60 vCPUs (Intel Xeon).", "r²SCAN single point with electric field gradients on a coarser k-mesh as a check (56 atoms, 84 k-points, spin-polarised): 12 min on 16 vCPUs (Intel Xeon).", "r²SCAN single point (56 atoms, 196 k-points, spin-polarised): 15 min on 32 vCPUs (Intel Xeon).", "Together these used 14 vCPU-hours."]}}